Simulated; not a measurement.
{"formula": "Tl2CdBr3Cl", "space_group": "Immm", "property": "relaxed structure and formation energy", "method": {"name": "r²SCAN+rVV10", "program": "our DFT code"}, "notes": ["A learned potential took the relaxation's first steps, and DFT finished it. No distortion of lower symmetry was looked for, except any that an order of spins or orbitals brings, so the crystal may be unstable against one.", "The values with spin–orbit coupling rest on a further run, with no atom moved. All the others leave it out. In our tests on six compounds, our DFT code and VASP differed by 0.01 eV per atom on average in the coupling's effect on the formation energy.", "The hull is built from a list of measured and predicted phases of these elements, in the same method. Most of those were relaxed by a learned potential and then loosely by DFT, which in a few left the potential's cell as it was.", "Without spin–orbit coupling, which lowers free atoms of Tl, Pb, Bi and Po, the cohesive energy is too high.", "A label such as Br1 counts that element's sites, in the structure's order.", "The formation energy is relative to hcp Tl, hcp Cd, solid Br₂ and Cl₂ molecules.", "Our list of phases has no other structure of this formula, so none was compared.", "Without spin–orbit coupling, the gap in r²SCAN+rVV10 of a halide of Tl or Pb is typically about 10% too narrow.", "With spin–orbit coupling a gap in r²SCAN+rVV10 is usually too narrow, so it needn't be nearer the real one than the gap without."], "values": {"formation_energy_eV_per_atom": -1.039, "energy_above_hull_meV_per_atom": 56, "cohesive_energy_eV_per_atom": 2.72, "band_gap_eV": 2.66, "gap_is_direct": false, "least_direct_gap_eV": 2.96, "density_g_per_cm3": 5.84, "volume_Å3_per_atom": 32.36, "magnetic_order": "none", "formation_energy_with_spin_orbit_eV_per_atom": -0.984, "band_gap_with_spin_orbit_eV": 2.56, "least_direct_gap_with_spin_orbit_eV": 2.87, "dimensions_of_bonding": 3, "is_polar": false, "nearest_neighbours_Å": {"Cd–Cl": 2.57, "Cd–Br": 2.69, "Tl–Br": 3.17}, "neighbours": {"Tl": "7 Br (1 at 3.17, 2 at 3.43 and 4 at 3.75 Å)", "Cd": "2 Cl at 2.57 Å and 4 Br (2 at 2.69 and 2 at 2.75 Å) [CdCl₂Br₄ octahedron]", "Br1": "2 Cd at 2.69 Å (180° apart) and 4 Tl at 3.43 Å", "Br2": "1 Cd at 2.75 Å and 5 Tl (1 at 3.17 and 4 at 3.75 Å)", "Cl": "2 Cd at 2.57 Å (180° apart)"}, "shortest_distances_of_other_pairs_Å": {"Tl–Cl": 3.52}, "lowest_mixture_of_other_formulas": [{"formula": "Tl4CdBr6", "space_group": "P4/mnc", "share_of_atoms": 0.524, "formation_energy_eV_per_atom": -0.993, "structure_is_by_analogy": true}, {"formula": "TlCdBr3", "space_group": "Pnma", "share_of_atoms": 0.238, "formation_energy_eV_per_atom": -1.033, "structure_is_from": "the Materials Project"}, {"formula": "TlCdCl3", "space_group": "Pnma", "share_of_atoms": 0.238, "formation_energy_eV_per_atom": -1.38, "structure_is_from": "the Materials Project"}], "energy_above_that_mixture_meV_per_atom": 56}, "structure": {"cell": {"a": 5.143, "b": 5.379, "c": 16.378}, "sites": [["Tl", "4i", 0, 0, 0.3614], ["Cd", "2a", 0, 0, 0], ["Br", "2d", 0.5, 0, 0.5], ["Br", "4i", 0, 0, 0.1677], ["Cl", "2b", 0, 0.5, 0.5]], "relaxed_in": "r²SCAN+rVV10", "before_relaxation": {"source": "a calculated one from the Alexandria database", "space_group": "Immm", "cell": {"a": 5.276, "b": 5.542, "c": 16.525}, "sites": [["Tl", "4i", 0, 0, 0.3612], ["Cd", "2a", 0, 0, 0], ["Br", "2d", 0.5, 0, 0.5], ["Br", "4i", 0, 0, 0.1667], ["Cl", "2b", 0, 0.5, 0.5]]}}, "notes_on_the_results": {"notes": ["Through its 7 Br, Tl shares faces with 2 Tl, edges with 7 Tl and 4 Cd, and corners with 6 Tl and 1 Cd. Through its 4 Br and 2 Cl, Cd shares edges with 8 Tl, and corners with 2 Tl and 4 Cd (Cd–Cl/Br–Cd 180°).", "No moments survive from a start with parallel spins.", "The band gap is indirect, from a point near k = (0.45, 0, 0) to Γ. The least direct gap lies at the zone-boundary point k = (0, 0, 1). Here k is in the reciprocal axes of the conventional cell."], "on_the_method": {"known_error": "On compounds with a large volume per atom in our tests, it missed measured formation enthalpies by 0.06 eV per atom and volumes by 1.7% on average. Its competing phases and elements may have used any of our builds. Put on one zero, their energies agreed within 0.13 meV per atom in nine of ten, but about one magnetic run in fifty ended in another state."}}, "run_times": {"relaxation_and_ground_state": ["The learned potential PET-MAD, first guess at the structure, which DFT may not use (7 atoms): 9 s on 4 vCPUs (AMD EPYC).", "Our DFT code, r²SCAN+rVV10 single point, 2 runs (7 atoms): 13 s (32 k-points) and 15 s (36 k-points, spin-polarised) on 4 vCPUs (Intel Xeon).", "Our DFT code, r²SCAN+rVV10 relaxation (7 atoms, 36 k-points, 7 steps): 23 s on 4 vCPUs (Intel Xeon).", "Our DFT code, r²SCAN+rVV10 relaxation (7 atoms, 200 k-points, 4 steps): 5 s on 16 vCPUs (AMD EPYC).", "Our DFT code, r²SCAN+rVV10 single point with band energies, 2 runs (7 atoms, 36 k-points): 5 s (bands at 30 k-points) and 10 s (bands at 63 k-points) on 4 vCPUs.", "Our DFT code, r²SCAN+rVV10+SOC single point with band energies, 2 runs (7 atoms, 32 k-points): 5 s (with a search for the band edges over many further k-points) and 9 s (bands at 9 k-points) on 16 vCPUs.", "Together these used 10 vCPU-minutes."]}}